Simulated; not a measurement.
{"formula": "FeAuAl2", "space_group": "P4/mmm", "property": "magnetic ordering temperature, exchange couplings and magnons", "method": {"name": "r²SCAN linear response, with a classical Monte Carlo", "program": "The DFT code and UppASD 6.0.2"}, "notes": ["The spins are turned slightly, with all the electrons free to relax, and the energy is mapped on E = −Σ J e·e over pairs of unit vectors, so a positive J favours parallel spins.", "The Curie–Weiss temperature is much rougher than an ordering temperature, and can have the wrong sign where couplings compete.", "A coupling's neighbours are the number of such pairs that an atom of its first site has, on average.", "The values leave out spin–orbit coupling.", "The remaining notes are on the crystal's structure and ground state.", "r²SCAN puts the magnetic metals Cr, Fe and Co too low in energy beside many of their compounds, so one that has been made can seem unstable, most of all where that element is among its competing phases.", "r²SCAN can give a metal moments that are too large, or that the real one lacks, and can choose the wrong order."], "caution": "Some of these results are doubtful; see the notes after them.", "values": {"neel_temperature_K": 645, "mean_field_temperature_K": 890, "curie_weiss_temperature_K": -878, "model_keeps_the_order": true, "magnon_bandwidth_meV": 452, "fastest_magnon_speed_km_per_s": 170, "mean_spins_with_what_they_induce_μB": {"Fe": 1.19}, "chief_couplings": [{"pair": "Fe–Fe", "distance_Å": 3.02, "neighbours": 4, "spins": "opposed", "J_meV": -49.1}, {"pair": "Fe–Fe", "distance_Å": 4.27, "neighbours": 4, "spins": "parallel", "J_meV": -9.3}, {"pair": "Fe–Fe", "distance_Å": 6.04, "neighbours": 4, "spins": "parallel", "J_meV": -2.8}, {"pair": "Fe–Fe", "distance_Å": 6.09, "neighbours": 2, "spins": "parallel", "J_meV": 15.1}, {"pair": "Fe–Fe", "distance_Å": 6.8, "neighbours": 8, "spins": "opposed", "J_meV": -4.4}, {"pair": "Fe–Fe", "distance_Å": 8.58, "neighbours": 8, "spins": "parallel", "J_meV": 2.0}]}, "structure": {"cell": {"a": 3.022, "c": 6.088}, "sites": [["Fe", "1a", 0, 0, 0], ["Au", "1b", 0, 0, 0.5], ["Al", "2h", 0.5, 0.5, 0.2173]], "relaxed_in": "r²SCAN", "starting_structure": "a calculated one from the Alexandria database"}, "ground_state": {"method": "r²SCAN", "program": "dft", "energy_above_hull_meV_per_atom": 76, "magnetic_order": "antiferromagnetic"}, "notes_on_the_results": {"notes": ["In this calculation it is a metal.", "All of one atom's couplings add up to: Fe +230 meV. In such a sum each counts as positive where it favours this order. The model fades them out between 12 and 24 Å, and each sum is of the faded ones, though the chief couplings are given whole. In the model, parallel spins lie 228 meV per spin above this order, with the structure held.", "In the model this order is stable against every small turn, so no spiral, canting or other order lies lower.", "Moments this small change their size as they turn, which the model leaves out, so the temperatures may be wrong by a factor of two or more.", "The magnons are from linear spin-wave theory without anisotropy. The long waves' speed in the slowest direction couldn't be settled. The higher magnons would be broadened by the electrons' spin flips. The model holds these small moments at a fixed size, so its magnons may be far off.", "The response is on a k-mesh of 864 points, with a smearing of 0.1 eV.", "A metal's distant couplings converge slowly. In our test on 142 metals of up to 16 atoms, by the force theorem, a k-mesh 1.5 times as fine, with the couplings faded out by 36 Å, changed the mean-field temperature by a median 1%. It changed those stiffnesses and magnon speeds that we would give as values by a median 3%, and one in ten by over 14%, and it reversed the order's stability against small turns in 9 of the metals."]}, "run_times": {"this_property": ["r²SCAN single point (8 atoms, 150 k-points, spin-polarised, light settings): 6 s on 4 vCPUs (AMD EPYC).", "r²SCAN single point with exchange couplings (8 atoms, 864 k-points, spin-polarised): 7.7 min on 8 vCPUs (Intel Xeon).", "UppASD, classical Heisenberg Monte Carlo temperature scan with the model's ground state and spin waves (2 spins and 1,030 couplings per cell, supercells of some thousands of spins): 8.3 min on 2 vCPUs (AMD EPYC).", "Together these used 78 vCPU-minutes."]}}